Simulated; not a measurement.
{"formula": "AgSbS2", "space_group": "C2/c", "property": "point defect", "of": {"defect": "interstitial S"}, "method": {"name": "DD-RSH-CAM supercell at one k-point, with the atoms held where r²SCAN left them after a search in PBEsol, and corrected for its size", "program": "VASP 6.6.1, with our DFT code for the band gap and the permittivities, and pydefect 0.10.1 for the correction", "known_error": "This sort of defect wasn't checked systematically, but donors' levels deeper than 0.1 eV were 0.4 eV from measured ones on average, and anion vacancies' 0.2 eV."}, "notes": ["Charges from +2 to −2 were calculated, in a supercell of 80 atoms whose images lie 12.8 Å apart. There, at one mean-value k-point, away from Γ, VASP relaxed 17 defect structures with PBEsol, and then, with r²SCAN, the best at each charge that the defect held. A relaxation stops, often at its first step in the second functional, once it is predicted to gain under 4 meV more in the first or 8 meV in the second, and that gain is counted. One that runs out of steps may have up to 50 meV left. The size correction (after Kumagai and Oba) uses a static permittivity of 11 to 21 by axis.", "VASP then ran DD-RSH-CAM on six of the defect's structures and on the perfect cell, with the atoms held. Those are the states that were stable in r²SCAN or might become so, and the hybrid hasn't tested any other charge. The valence-band top is the perfect cell's highest level, moved by r²SCAN's step from its k-point to the true top, and the gap of 2.3 eV is DD-RSH-CAM's by our DFT code. These values leave out spin–orbit coupling, which narrows the ground state's gap by 0.03 eV. DD-RSH-CAM's share of exact exchange falls from 100% at short range to 12% at long range, which is the inverse of the crystal's electronic permittivity, and is half way between at 0.4 Å.", "Only its likeliest places were calculated, so a lower one may have been missed. Only the nearest neighbours are listed, so longer bonds may be left out.", "The remaining notes are on the crystal's structure and ground state.", "r²SCAN puts Cu's and Ag's filled d levels too high, so such a compound's gap is typically 0.6 to 1.1 eV too narrow, and can close."], "caution": "Some of these results are doubtful; see the notes after them.", "values": {"host_band_gap_eV": 2.32, "stable_charges": [2, 0, -2], "further_charges_may_be_stable": true, "transition_levels": [{"charges": "+2/0", "above_valence_band_eV": 0.38, "below_conduction_band_eV": 1.94}, {"charges": "0/-2", "above_valence_band_eV": 1.76, "below_conduction_band_eV": 0.56}]}, "structure": {"cell": {"a": 12.796, "b": 4.627, "c": 13.274, "beta": 98.65}, "sites": [["Ag", "4a", 0, 0, 0], ["Ag", "4e", 0, 0.4918, 0.25], ["Sb", "8f", 0.2451, 0.0244, 0.8722], ["S", "8f", 0.1087, 0.3075, 0.4142], ["S", "8f", 0.1439, 0.1522, 0.699]], "relaxed_in": "r²SCAN", "starting_structure": "a measured one from the Crystallography Open Database"}, "ground_state": {"method": "r²SCAN", "program": "our DFT code", "energy_above_hull_meV_per_atom": 0, "magnetic_order": "none"}, "notes_on_the_results": {"notes": ["As the Fermi level rises through the gap, the defect's charge goes from +2 to 0, then −2. (+2/0) lies 0.38 eV above the valence-band top and 1.94 eV below the conduction-band bottom. It takes more than one electron at once, but there the charge +1 lies 0.08 eV higher, so near that a negative U isn't shown. (0/−2) lies 1.76 eV above the valence-band top and 0.56 eV below the conduction-band bottom. It takes more than one electron at once (negative U), and there the charge −1 lies 0.35 eV higher.", "Counting from the valence-band top, the study from r²SCAN's energies, in HSE06's gap of 2.1 eV, has (+2/0) at 0.43 eV; (0/−2) at 1.53 eV. That puts (+2/0) 1.69 eV and (0/−2) 0.59 eV below HSE06's conduction-band bottom.", "At a charge of −2, it has 2 Sb at 2.46 to 2.50 Å and 1 Ag at 2.76 Å, and one S atom has moved 1.2 Å away from it. At a charge of 0, it has 1 S at 2.08 Å and 1 Sb at 2.47 Å, and one Ag atom has moved 1.1 Å off its site. At a charge of +2, it has 1 S at 2.01 Å.", "At a charge of −2, DD-RSH-CAM leaves a force of 1.0 eV/Å, net of any in the perfect cell, on an atom, so that state might gain up to some tenths of an eV by relaxing.", "At a charge of −2 at least one starting structure didn't settle, or rearranged the whole cell, and is left out.", "The remaining notes are on the crystal's structure and ground state.", "Learned potentials relaxed some other structures of this formula and put them higher, and DFT didn't calculate them, so one may still be lower."]}, "run_times": {"this_property": ["Our DFT code, r²SCAN DFPT permittivity and Born charges with their ground state (16 atoms, 40 k-points, further k-points of its own for the field's response): 42 s on 16 vCPUs (AMD EPYC).", "Our DFT code, RPA@r²SCAN dielectric matrix at one q-point with its ground state (16 atoms, 3 k-points, 1,621 empty bands, 150 eV screening cutoff): 61 s on 16 vCPUs (AMD EPYC).", "Our DFT code, DD-RSH-CAM single point (16 atoms, 30 k-points): 2.2 min on 16 vCPUs (AMD EPYC).", "Our DFT code, DD-RSH-CAM's screened stand-in single point with band energies (16 atoms, 30 k-points, bands at 4 k-points): 3.2 min on 16 vCPUs (AMD EPYC).", "Our DFT code, r²SCAN single point (16 atoms, 30 k-points): 12 s on 4 vCPUs (AMD EPYC).", "Our DFT code, HSE06 single point with band energies (16 atoms, 30 k-points, bands at 4 k-points): 2.3 min on 16 vCPUs (AMD EPYC).", "Our DFT code, r²SCAN single point with band energies (16 atoms, 60 k-points, bands at 4 k-points): 20 s on 4 vCPUs (AMD EPYC).", "Our DFT code, r²SCAN DFPT Γ-point phonons, permittivity and Born charges with their ground state (16 atoms, 40 k-points, further k-points of its own for the field's response): 3.3 min on 16 vCPUs (AMD EPYC).", "pydefect, finite-size charge corrections, 27 runs: 2 to 4 s each on 4 vCPUs, summing to 68 s.", "Its runs, timed or not, include those on the perfect crystal, and the semilocal search for the defect's structures."]}}